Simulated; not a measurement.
{"formula": "Ba6Bi6O17", "space_group": "Immm", "property": "plasma frequency and Fermi velocity", "method": {"name": "r²SCAN", "program": "The DFT code and BoltzTraP2 26.3.1", "known_error": "In our tests on 28 metals, its plasma frequencies missed the measured ones by 13% in the median and were mostly too high, most of all in the magnets Fe and FeSn, at 1.7 and 2.6 times the measured."}, "notes": ["BoltzTraP2 interpolated the bands from 4098 irreducible k-points. The sums over the Fermi surface are at 300 K, without spin–orbit coupling. The plasma frequency is Drude's, unscreened. All electrons are taken to have one mean free path λ, which isn't calculated. Correlations that make electrons heavier are left out."], "caution": "The crystal's structure or ground state is in some doubt; see the notes after the results.", "values": {"plasma_frequency_eV": 1.8, "rms_fermi_velocity_1e5_m_per_s": 4.34, "resistivity_times_mean_free_path_1e-16_ohm_m2": 74.9, "lowest_plasma_frequency_eV": 1.2, "highest_plasma_frequency_eV": 2.35, "resistivity_times_mean_free_path_along_best_axis_1e-16_ohm_m2": 52.1, "resistivity_times_mean_free_path_along_worst_axis_1e-16_ohm_m2": 124}, "structure": {"cell": {"a": 6.242, "b": 8.566, "c": 18.798}, "sites": [["Ba", "2a", 0, 0, 0], ["Ba", "2d", 0.5, 0, 0.5], ["Ba", "4i", 0, 0, 0.3208], ["Ba", "4j", 0.5, 0, 0.1612], ["Bi", "4h", 0, 0.2443, 0.5], ["Bi", "8l", 0, 0.2503, 0.1658], ["O", "2b", 0, 0.5, 0.5], ["O", "4i", 0, 0, 0.1733], ["O", "4j", 0.5, 0, 0.3397], ["O", "8k", 0.25, 0.25, 0.25], ["O", "16o", 0.2467, 0.2409, 0.0833]], "relaxed_in": "r²SCAN", "starting_structure": "a calculated one from the Materials Project"}, "ground_state": {"method": "r²SCAN", "program": "dft", "energy_above_hull_meV_per_atom": 60, "magnetic_order": "none"}, "notes_on_the_results": {"notes": ["The plasma frequency is 2.35 eV along b, 1.65 along a and 1.20 along c, with a root mean square of 1.80. On their own k-mesh, these sums have 0.11 states per eV and atom at the Fermi level.", "The resistivity times λ is 52.1 × 10⁻¹⁶ Ω m² along b, 78.3 along a and 124 along c, with a harmonic mean of 74.9.", "The remaining notes are on the crystal's structure and ground state.", "By the formula's charges, its Bi has a partly filled s shell, so in the real crystal those ions may split into two valences and open a gap. In our tests BaBiO₃, SrBiO₃ and BiO₂ were metals with one Bi site, but had gaps in lower forms with two."]}, "run_times": {"this_property": ["r²SCAN single point with band energies, 16 runs (29 atoms, 120 k-points): from 20 s (bands at 31 k-points) to 2.2 min (bands at 820 k-points) on 16 vCPUs (AMD EPYC), summing to 24 min.", "BoltzTraP2, band interpolation and Boltzmann transport, 5 runs (29 atoms): from 3 s (3 bands, 31 irreducible k-points) to 10 s (4 bands, 1,331 irreducible k-points) on 4 vCPUs (Intel Xeon), summing to 24 s.", "BoltzTraP2, band interpolation and Boltzmann transport (29 atoms, 4 bands, 4,098 irreducible k-points): 69 s on 32 vCPUs (AMD EPYC).", "Together these used 6.9 vCPU-hours."]}}